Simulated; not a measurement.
{"formula": "Cs3YTh2S6", "space_group": "C2/m", "property": "band gap", "method": {"name": "HSE06, without phonons or spin–orbit coupling", "program": "dft", "known_error": "In our tests HSE06 closed several narrow gaps, of up to 0.3 eV, and an optical one of 0.75 eV. A zero can also be false where the real crystal has a lower symmetry."}, "notes": ["The calculation keeps the crystal's symmetry, so it could miss a gap that needs orbitals or charges to order, or atoms to pair."], "structure": {"cell": {"a": 7.117, "b": 12.329, "c": 8.42, "beta": 106.35}, "sites": [["Cs", "2a", 0, 0, 0], ["Cs", "4g", 0, 0.3328, 0], ["Y", "2d", 0, 0.5, 0.5], ["Th", "4h", 0, 0.1666, 0.5], ["S", "4i", 0.234, 0, 0.6897], ["S", "8j", 0.2274, 0.3354, 0.6893]], "relaxed_in": "r²SCAN+rVV10", "starting_structure": "a calculated one from the Alexandria database"}, "values": {"band_gap_eV": 0.0, "band_gap_with_spin_orbit_eV": null}, "ground_state": {"method": "r²SCAN+rVV10", "program": "dft", "energy_above_hull_meV_per_atom": 42, "band_gap_eV": 0.0, "band_gap_with_spin_orbit_eV": 0.0, "magnetic_order": "none"}, "notes_on_the_results": {"notes": ["HSE06 with spin–orbit coupling wasn't run, since so plain a metal would have no gap with it either."]}, "run_times": {"this_property": ["HSE06 single point with band energies (12 atoms, 48 k-points, bands at 6 k-points): 36 s on 16 vCPUs (Intel Xeon)."]}}